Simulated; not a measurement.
{"formula": "Tl4TeS", "space_group": "C2/c", "property": "relaxed structure and formation energy", "method": {"name": "r²SCAN+rVV10", "program": "our DFT code"}, "notes": ["A learned potential took the relaxation's first steps, and DFT finished it. No distortion of lower symmetry was looked for, except any that an order of spins or orbitals brings, so the crystal may be unstable against one.", "The values with spin–orbit coupling rest on a further run, with no atom moved. All the others leave it out. In our tests on six compounds, our DFT code and VASP differed by 0.01 eV per atom on average in the coupling's effect on the formation energy.", "The hull is built from a list of measured and predicted phases of these elements, in the same method. Most of those were relaxed by a learned potential and then loosely by DFT, which in a few left the potential's cell as it was.", "Without spin–orbit coupling, which lowers free atoms of Tl, Pb, Bi and Po, the cohesive energy is too high.", "A label such as Tl1 counts that element's sites, in the structure's order.", "The formation energy is relative to hcp Tl, trigonal Te and orthorhombic S₈.", "Our list of phases has no other structure of this formula, so none was compared.", "Without spin–orbit coupling, a narrow gap in r²SCAN+rVV10 of a compound of Sb, Te, Hg or Tl can be too wide as well as too narrow.", "With spin–orbit coupling a gap in r²SCAN+rVV10 is usually too narrow, so it needn't be nearer the real one than the gap without."], "caution": "Some of these results are doubtful; see the notes after them.", "values": {"formation_energy_eV_per_atom": -0.348, "energy_above_hull_meV_per_atom": 32, "cohesive_energy_eV_per_atom": 2.85, "band_gap_eV": 0.61, "gap_is_direct": false, "least_direct_gap_eV": 0.68, "density_g_per_cm3": 8.7, "volume_Å3_per_atom": 31.09, "magnetic_order": "none", "formation_energy_with_spin_orbit_eV_per_atom": -0.281, "band_gap_with_spin_orbit_eV": 0.44, "least_direct_gap_with_spin_orbit_eV": 0.55, "dimensions_of_bonding": 3, "is_polar": false, "nearest_neighbours_Å": {"Tl–S": 2.89, "Tl–Te": 3.22}, "neighbours": {"Tl1": "1 S at 2.89 Å, 2 Te at 3.22 and 3.37 Å and 4 Tl at 3.40 to 3.65 Å", "Tl2": "2 S at 2.97 and 3.11 Å, 2 Te at 3.30 and 3.57 Å and 4 Tl at 3.40 to 3.65 Å", "Te": "8 Tl at 3.22 to 3.57 Å", "S": "6 Tl (2 at 2.89, 2 at 2.97 and 2 at 3.11 Å)"}, "lowest_mixture_of_other_formulas": [{"formula": "Tl2S", "space_group": "P3", "share_of_atoms": 0.5, "formation_energy_eV_per_atom": -0.418, "structure_is_from": "the Materials Project"}, {"formula": "Tl2Te", "space_group": "C2/c", "share_of_atoms": 0.5, "formation_energy_eV_per_atom": -0.342, "structure_is_from": "the Materials Project"}], "energy_above_that_mixture_meV_per_atom": 32}, "structure": {"cell": {"a": 9.191, "b": 13.616, "c": 7.022, "beta": 121.9}, "sites": [["Tl", "8f", 0.1144, 0.1824, 0.1085], ["Tl", "8f", 0.2208, 0.424, 0.3366], ["Te", "4e", 0, 0.6275, 0.25], ["S", "4e", 0, 0.9587, 0.25]], "relaxed_in": "r²SCAN+rVV10", "before_relaxation": {"source": "a calculated one from the Alexandria database", "space_group": "C2/c", "cell": {"a": 9.38, "b": 13.89, "c": 7.224, "beta": 122.11}, "sites": [["Tl", "8f", 0.1124, 0.1762, 0.1024], ["Tl", "8f", 0.2147, 0.4246, 0.3122], ["Te", "4e", 0, 0.6279, 0.25], ["S", "4e", 0, 0.9636, 0.25]]}}, "notes_on_the_results": {"notes": ["With a gap as narrow as this crystal's, r²SCAN+rVV10 can put the wrong valley lowest, as it does in Ge.", "Through its 2 Te and 1 S, Tl1 shares edges with 4 Tl, and corners with 11 Tl (Tl–S/Te–Tl 62 to 154°). Through its 2 Te and 2 S, Tl2 shares edges with 6 Tl, and corners with 12 Tl (Tl–S/Te–Tl 62 to 162°).", "No moments survive from a start with parallel spins.", "The band gap is indirect, from Γ to a point near k = (0.8, 0, −0.51). The least direct gap lies at Γ. Here k is in the reciprocal axes of the conventional cell.", "Spin–orbit coupling changes the gap by at most a third, and on average narrows the direct gaps by under a third of the least one, so the bands are taken not to be inverted by it."], "on_the_method": {"known_error": "On compounds with a large volume per atom in our tests, it missed measured formation enthalpies by 0.06 eV per atom and volumes by 1.7% on average. Its competing phases and elements may have used any of our builds. Put on one zero, their energies agreed within 0.13 meV per atom in nine of ten, but about one magnetic run in fifty ended in another state."}}, "run_times": {"relaxation_and_ground_state": ["The learned potential PET-MAD, first guess at the structure, which DFT may not use (12 atoms): 16 s on 4 vCPUs (AMD EPYC).", "Our DFT code, r²SCAN+rVV10 single point, 2 runs (12 atoms, 36 k-points): 16 s and 27 s (spin-polarised) on 4 vCPUs (Intel Xeon).", "Our DFT code, r²SCAN+rVV10 relaxation, 2 runs (12 atoms): 9 s (105 k-points, 2 steps) and 36 s (60 k-points, 11 steps) on 16 vCPUs (Intel Xeon).", "Our DFT code, r²SCAN+rVV10 single point with band energies, 3 runs (12 atoms, 60 k-points): from 11 s (bands at 31 k-points) to 15 s (bands at 104 k-points) on 16 vCPUs (Intel Xeon), summing to 38 s.", "Our DFT code, r²SCAN+rVV10+SOC single point with band energies, 2 runs (12 atoms, 36 k-points): 8 s (bands at 12 k-points) and 17 s (with a search for the band edges over many further k-points) on 16 vCPUs.", "Together these used 33 vCPU-minutes."]}}